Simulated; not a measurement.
{"formula": "SiO2", "space_group": "C2/m", "property": "band gap under pressure", "method": {"name": "r²SCAN, from cells of slightly less and more volume with the shape and atoms relaxed, at 0 K", "program": "dft", "known_error": "In our tests of r²SCAN on nine mostly stiff crystals without moments, the gap's dE/d ln V was on average 1.0 eV from the measured one and its dE/dP 7 meV per GPa, though a soft crystal's error per GPa can be many times that."}, "notes": ["The remaining notes are on the crystal's structure and ground state.", "The gap in r²SCAN is typically 20 to 30% too narrow, by our tests."], "caution": "Some of these results are doubtful; see the notes after them.", "values": {"gap_slope_with_pressure_meV_per_GPa": null, "gap_slope_with_log_volume_eV": null, "least_direct_gap_slope_with_log_volume_eV": null, "hydrostatic_bulk_modulus_GPa": null}, "structure": {"cell": {"a": 25.584, "b": 5.234, "c": 12.194, "beta": 108.96}, "sites": [["Si", "4i", 0.0638, 0, 0.4121], ["Si", "4i", 0.0684, 0, 0.6682], ["Si", "4i", 0.2827, 0, 0.7199], ["Si", "4i", 0.2826, 0, 0.9821], ["Si", "4i", 0.2877, 0, 0.3604], ["Si", "4i", 0.3698, 0, 0.2143], ["Si", "4i", 0.376, 0, 0.6169], ["O", "4e", 0.25, 0.25, 0], ["O", "4i", 0.0024, 0, 0.6327], ["O", "4i", 0.0866, 0, 0.5526], ["O", "4i", 0.2872, 0, 0.8541], ["O", "4i", 0.3187, 0, 0.2646], ["O", "4i", 0.3322, 0, 0.488], ["O", "4i", 0.3444, 0, 0.0747], ["O", "4i", 0.3442, 0, 0.7113], ["O", "8j", 0.0855, 0.2504, 0.3641], ["O", "8j", 0.0926, 0.2503, 0.7436], ["O", "8j", 0.2497, 0.2503, 0.3446]], "relaxed_in": "r²SCAN", "starting_structure": "a calculated one from the Materials Project"}, "ground_state": {"method": "r²SCAN", "program": "dft", "energy_above_hull_meV_per_atom": 19, "band_gap_eV": 6.21, "magnetic_order": "none"}, "notes_on_the_results": {"notes": ["Under pressure the structure rearranges, with atoms moving by up to 0.21 Å, so the numbers that follow may be far off, and don't count as results. With 2% less and more volume (steps of 0.02 in ln V), and the shape and atoms relaxed, the pressure changes by +0.72 and −0.68 GPa, which is a bulk modulus of 35.1 GPa. Each 1% of volume changes a by 0.22%, b by 0.06% and c by 0.67%, and the angles too. The r²SCAN gap changes by +30 meV when squeezed and by −28 meV when stretched, so dE/d ln V is −1.44 eV and dE/dP is 41.1 meV per GPa. The gap stays direct, so the least direct gap has nearly the same slope.", "Its elastic constants didn't settle whether the structure is mechanically stable, and these results are for it with its symmetry kept.", "The remaining notes are on the crystal's structure and ground state.", "The crystal lies 19 meV per atom above another structure of this formula, a measured one (COD 9005017) in space group P3_221."]}, "run_times": {"this_property": ["r²SCAN relaxation in a fixed cell, 9 runs (42 atoms, 60 k-points): from 24 s to 66 s (both of those: 5 steps) on 16 vCPUs, summing to 7.0 min.", "r²SCAN single point with band energies, 3 runs (42 atoms, 15 k-points, bands at 22 k-points): 11 to 30 s each on 16 vCPUs, summing to 56 s.", "Together these used 2.1 vCPU-hours."]}}